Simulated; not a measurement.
{"formula": "InGaTe2", "space_group": "I4/mcm", "property": "surface energy and work function", "of": {"face": "(1 0 1)", "termination": "Te, with InGa at 0.41 Å beneath it as cut"}, "method": {"name": "r²SCAN+rVV10 on a slab", "program": "dft", "known_error": "In our r²SCAN tests, work functions were 0.2 eV too low on average and up to 0.7 (37 faces of 16 crystals), and five elements' mean surface energies within 21% of measurement; compounds' are untested."}, "notes": ["The surface stress is rough: in our test on one face of a metal, it went from 0.8 to 1.9 N/m with the mesh and the thickness.", "The cut breaks 8.8 In–Te (3.54 Å), 4.4 Ga–Te (2.65 Å) and 2.2 In–In (3.37 Å) bonds per nm², for the two new faces together.", "The slab is bare and stoichiometric. A learned potential (PET-OMat) chose its cut and starting positions, from which r²SCAN+rVV10 relaxed it, with its middle held. A reconstruction may have been missed, and no other thickness was tried.", "The values leave out spin–orbit coupling."], "caution": "Some of these results are doubtful; see the notes after them.", "values": {"surface_energy_J_per_m2": 0.46, "work_function_eV": null, "tensile_surface_stress_averaged_over_directions_N_per_m": -0.2, "outer_atoms_move_out_from_slab_middle_A": {"Te": 0.32}}, "structure": {"cell": {"a": 8.41, "c": 6.743}, "sites": [["In", "4a", 0, 0, 0.25], ["Ga", "4b", 0, 0.5, 0.25], ["Te", "8h", 0.1717, 0.6717, 0]], "relaxed_in": "r²SCAN+rVV10", "starting_structure": "a calculated one from the Materials Project", "slab": {"atoms": 24, "thickness_A": 15.8, "surface_cell": {"a": 6.84, "b": 6.84, "gamma": 75.9}}}, "ground_state": {"method": "r²SCAN+rVV10", "program": "dft", "energy_above_hull_meV_per_atom": 79, "magnetic_order": "none"}, "notes_on_the_results": {"notes": ["The crystal has next to no gap, but the slab has one of 0.32 eV, and its Fermi level is taken at the middle of that. So its levels are unreliable, and aren't given as values.", "The remaining notes are on the crystal's structure and ground state.", "The ground state's bands, in r²SCAN+rVV10, touch or overlap only slightly, and that functional can close a real gap."]}, "run_times": {"this_property": ["The learned potential PET-OMat, first guess at the structure, which DFT may not use (8 atoms): 10 s on 4 vCPUs (AMD EPYC).", "The learned potential PET-OMat, screening and relaxations of candidate slabs, 3 runs (at most 112 atoms): from 42 s (1 face) to 4.7 min (13 faces) on 16 vCPUs (AMD EPYC), summing to 6.4 min.", "r²SCAN+rVV10 relaxation in a fixed cell, 3 runs (24 atoms, cell with vacuum): from 31 s (30 k-points, 4 steps) to 84 s (36 k-points, 7 steps) on 16 vCPUs (AMD EPYC), summing to 2.8 min.", "r²SCAN+rVV10 single point, 6 runs: from 18 s (8 atoms, 832 k-points) to 60 s (24 atoms, 72 k-points, cell with vacuum) on 16 vCPUs (AMD EPYC), summing to 3.9 min.", "r²SCAN+rVV10 single point with band energies, 3 runs (24 atoms, cell with vacuum): from 59 s (64 k-points, bands at 20 k-points) to 1.8 min (72 k-points, bands at 20 k-points) on 16 vCPUs (AMD EPYC), summing to 3.7 min.", "Together these used 4.5 vCPU-hours.", "These runs were for 3 cuts of its faces together."]}}